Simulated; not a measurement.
{"formula": "EuAg5", "space_group": "P6/mmm", "property": "relaxed structure and formation energy", "method": {"name": "r²SCAN", "program": "dft", "known_error": "On alloys and other crystals with few anions or none in our tests, it missed measured formation enthalpies by 0.05 eV per atom and volumes by 1.5% on average. Its competing phases and elements may have used one too. Put on one zero, their energies agreed within 0.13 meV per atom in nine of ten, but about one magnetic run in fifty ended in another state."}, "notes": ["A learned potential took the relaxation's first steps, and DFT finished it. No distortion of lower symmetry was looked for, except any that an order of spins or orbitals brings, so the crystal may be unstable against one.", "The hull is built from a list of measured and predicted phases of these elements, in the same method. Most of those were relaxed by a learned potential and then loosely by DFT, which in a few left the potential's cell as it was.", "In our tests the cohesive energies of 22 transition metals missed by 0.4 eV per atom on average, and a compound carries its elements' errors in proportion.", "The states at the Fermi level are averaged over about 0.1 eV.", "A label such as Ag1 counts that element's sites, in the structure's order.", "The formation energy is relative to distorted bcc Eu (antiferromagnetic in r²SCAN) and fcc Ag.", "Our list of phases has no other structure of this formula, so none was compared.", "r²SCAN puts Eu's filled 4f levels too high, which narrows the gap of a compound of divalent Eu or closes it, and its volume can be 5% too small.", "r²SCAN can choose the wrong magnetic order in a metal."], "structure": {"cell": {"a": 5.635, "c": 4.629}, "sites": [["Eu", "1a", 0, 0, 0], ["Ag", "2c", "1/3", "2/3", 0], ["Ag", "3g", 0.5, 0, 0.5]], "relaxed_in": "r²SCAN", "before_relaxation": {"source": "a measured one from the Crystallography Open Database", "space_group": "P6/mmm", "cell": {"a": 5.62, "c": 4.644}, "sites": [["Eu", "1a", 0, 0, 0], ["Ag", "2c", "1/3", "2/3", 0], ["Ag", "3g", 0.5, 0, 0.5]]}}, "values": {"formation_energy_eV_per_atom": -0.169, "energy_above_hull_meV_per_atom": 0, "cohesive_energy_eV_per_atom": 2.92, "band_gap_eV": 0.0, "states_at_fermi_level_per_eV_per_atom": 0.48, "unenhanced_sommerfeld_coefficient_mJ_per_K2_per_mol_of_atoms": 1.13, "density_g_per_cm3": 9.02, "volume_Å3_per_atom": 21.22, "magnetic_order": "ferromagnetic", "kind_of_order_is_decided_in_this_method": true, "net_moment_μB_per_formula_unit": 7.26, "dimensions_of_bonding": 3, "is_polar": false, "nearest_neighbours_Å": {"Ag–Ag": 2.82, "Eu–Ag": 3.25}, "neighbours": {"Eu": "18 Ag (6 at 3.25 and 12 at 3.65 Å)", "Ag1": "9 Ag (6 at 2.83 and 3 at 3.25 Å) and 3 Eu at 3.25 Å", "Ag2": "8 Ag (4 at 2.82 and 4 at 2.83 Å) and 4 Eu at 3.65 Å [icosahedron]"}, "lowest_mixture_of_other_formulas": [{"formula": "Eu2Ag7", "space_group": "Cmcm", "share_of_atoms": 0.75, "formation_energy_eV_per_atom": -0.215, "structure_is_by_analogy": true}, {"formula": "Ag", "share_of_atoms": 0.25}], "energy_above_that_mixture_meV_per_atom": -8}, "measured": ["Measured at an unlisted temperature: a = 5.620 Å and c = 4.644 Å (McMasters et al., Acta Crystallographica B, 1970; COD 2105375). The relaxed volume is 0.2% larger.", "Measured: volume 21.17 Å³/atom (diffraction)."], "notes_on_the_results": {"notes": ["The relaxed crystal is itself among the listed phases, one from the Materials Project, and the Materials Project or the COD lists a sample in its space group."]}, "run_times": {"relaxation_and_ground_state": ["r²SCAN single point, 9 runs (spin-polarised): from 6 s (6 atoms, 80 k-points) to 26 s (12 atoms, 245 k-points, light settings) on 4 vCPUs (AMD EPYC), summing to 2.1 min.", "r²SCAN single point, 5 runs (spin-polarised): from 15 s (12 atoms, 240 k-points, light settings) to 44 s (24 atoms, 300 k-points) on 16 vCPUs (AMD EPYC), summing to 2.2 min.", "r²SCAN relaxation, 5 runs (spin-polarised): from 7 s (6 atoms, 392 k-points, 4 steps) to 65 s (24 atoms, 300 k-points, 4 steps) on 16 vCPUs (AMD EPYC), summing to 2.7 min.", "r²SCAN single point with band energies (6 atoms, 1,200 k-points, bands at 152 k-points, spin-polarised): 24 s on 16 vCPUs (AMD EPYC).", "Together these used 94 vCPU-minutes."]}}